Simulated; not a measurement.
{"formula": "Co2SbTe3", "space_group": "Pm", "property": "Mössbauer parameters", "of": {"nucleus": "121Sb"}, "method": {"name": "r²SCAN", "program": "dft", "known_error": "In our tests its isomer shifts missed 16 measured ones by 0.5 mm/s on average, and its quadrupole couplings missed 83 measured ones of various elements, three of them Sb's, by 10% in the median."}, "notes": ["The parameters are for atoms at rest. Velocities are for the γ ray of 37.13 keV. The coupling is eQVzz, for the ground level's tabulated quadrupole moment Q of −543 mb (Stone, IAEA, INDC(NDS)-0833, 2021).", "The hyperfine field rests on the calculated magnetic order, leaves out its orbital and dipolar parts, and isn't given as a value. At Sb in Pd₂MnSb it was 15% too large (Phys. Rev. C 13, OSTI 7362589).", "The isomer shift is against InSb, from the density at the nucleus by a straight line that is fitted to the measured shifts of 16 sites. In our tests that line put InSb itself at +0.47 mm/s, and not at zero. How well it ranks similar crystals hasn't been tested.", "Spin–orbit coupling is left out, which can move the gradients at and beside Sb and Te. In our tests it moved some heavy elements' by next to nothing, and Bi's in Bi₂Se₃ by over half.", "The gradients are those of the magnetic state, whose order, uneven filling of the orbitals or slight distortion can give a site a gradient or an asymmetry that the structure's symmetry forbids.", "The remaining notes are on the crystal's structure and ground state.", "r²SCAN can give a metal moments that are too large, or that the real one lacks, and can choose the wrong order."], "values": {"sites": {"Sb": {"isomer_shift_mm_per_s": -1.09, "quadrupole_coupling_mm_per_s": -12.83, "Vzz_1e21_V_per_m2": 29.3, "asymmetry": 0.08, "Vzz_axis": "towards a neighbouring Te", "contact_hyperfine_field_T": null}}}, "structure": {"cell": {"a": 5.285, "b": 3.911, "c": 6.265, "beta": 90.42}, "sites": [["Co", "1a", 0, 0, 0], ["Co", "1b", 0.499, 0.5, 0.5009], ["Sb", "1a", 0.7722, 0, 0.3634], ["Te", "1a", 0.2174, 0, 0.632], ["Te", "1b", 0.2775, 0.5, 0.1408], ["Te", "1b", 0.7214, 0.5, 0.8605]], "relaxed_in": "r²SCAN", "starting_structure": "a calculated one from the Open Quantum Materials Database"}, "ground_state": {"method": "r²SCAN", "program": "dft", "energy_above_hull_meV_per_atom": 8, "magnetic_order": "ferromagnetic"}, "notes_on_the_results": {"notes": ["At Sb the calculation gives a contact hyperfine field of +29.6 T, counted as positive along the crystal's net spin moment.", "By Löwdin's projections, Sb's valence shell holds 1.77 s and 3.33 p electrons, of which the p orbital along the axis of Vzz holds 0.92 electrons, and the two across it 1.20 each on average. These counts move charge from anions to cations, so they compare only between sites with like neighbours, and to about 0.03 electron. In our tests such counts followed large changes of a gradient, but not always those of about 10%. In a few test crystals an s electron was worth about −19 mm/s of shift, and a p electron +1."]}, "run_times": {"this_property": ["r²SCAN single point with electric field gradients, 2 runs (6 atoms, spin-polarised): 2.2 min (1,344 k-points) and 4.5 min (2,970 k-points) on 16 vCPUs (AMD EPYC).", "r²SCAN single point (6 atoms, 672 k-points, spin-polarised): 85 s on 16 vCPUs (AMD EPYC).", "Together these used 2.2 vCPU-hours."]}}